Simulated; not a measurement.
{"material": "amorphous SiO₂/largely crystalline HfO₂ with an oxide layer of 50% Ge and 50% Sr, at 3.6×10¹⁴ cations/cm²", "family": "thinner and thicker dipole layers between amorphous silica and largely crystalline hafnia", "design": {"dopant": "Sr", "codopant": "Ge", "share": 50, "cations": 4}, "added_cations_1e14_per_cm2": {"Ge": 1.81, "Sr": 1.81}, "method": "Learned potentials made this structure. NEP89 quenched the two films, and PET-MAD relaxed them, and then, with every mass set to 25 u, melted the middle of the stack at 5000 K, held it at 3200 K for 4.5 ps, cooled it to 1400 K in 9 ps and then to 100 K, and relaxed it. r²SCAN at 500 eV (PAW, Γ point, dipole correction) then relaxed it for up to 12 steps, towards 0.12 eV/Å. Atoms tagged 0 stayed where the potentials put them, and those tagged 2 moved as one body. The undoped stacks' and crystalline oxides' values were calculated beforehand in the DFT code, with the same PAW files. A threshold shift is the vacuum step of a blank, which is the same stack with a layer of HfO₂, less this stack's. The blank's layer has as many cations as this one. What HSE06 adds to the blank is taken from a blank with eight. No cell was tested for whether bonds still join the silica to the hafnia.", "check_against_measurements": "At this dose the method failed its check. With La, Al and Y, mean shifts from the blank were 0.165 V off, where predicting no shift gives 0.166, though the three came out in the measured order. From the stack with no layer, which wasn't the check's zero, they were 0.05 V off. The measured values were interpolated or scaled from other doses, and the other elements and quantities are unchecked at this one. No measured shift was compared for Ge. Measured with Sr alone, in other stacks: the most negative of five caps of unknown dose (Kirsch et al., Applied Physics Letters, 2008), whose shifts were 0.25 to 0.6 V in size (Sivasubramani et al., VLSI Symposium 2007).", "limits": "There is no silicon channel, gate metal or fixed charge, and the layer was put at the interface by hand. The potentials have no explicit long-range electrostatics. PET-MAD's energies favour large dipoles more than r²SCAN's do, so it probably exaggerates differences between layers. The slab's free faces can set its gap. The melt's height is fixed by an assumed volume for each oxide, which the added thickness mostly repeats.", "note": "This is one small glass. Its step scatters from glass to glass by 0.6 to 1.2 V, depending on the layer, so only the mean of many is a prediction. A state's shares are as the DFT code divides it among the atoms, and another division would give other shares.", "zero_of_the_shifts": "The blank only adds HfO₂ to HfO₂, which should shift nothing, yet its vacuum step lies 0.21 ± 0.05 V from that of the stack with no layer, for an unknown cause. So the zero of these shifts is unsure by about that much, and those from the blank were mostly more negative than the measured ones.", "threshold_shift_of_all_cells_V": {"mean": -0.44, "standard_error": 0.072, "cells": 128, "mean_from_the_stack_with_no_layer": -0.226}, "r2SCAN": {"vacuum_step_hafnia_less_silica_eV": 0.382, "slab_gap_eV": 3.64, "highest_filled_state_shares": {"O": 0.95, "Si": 0.0, "Hf": 0.05, "Sr": 0.0, "Ge": 0.0}, "lowest_empty_state_shares": {"O": 0.63, "Si": 0.14, "Hf": 0.1, "Sr": 0.02, "Ge": 0.1}, "threshold_shift_V": -1.913, "largest_force_left_eV_per_angstrom": 0.118, "dopants": {"Ge": {"effective_coordination_number": 3.95, "oxygen_bond_angstrom": 1.754, "share_of_its_oxygens_on_Si": 0.38, "share_of_its_oxygens_on_Hf": 0.62}, "Sr": {"effective_coordination_number": 6.19, "oxygen_bond_angstrom": 2.557, "share_of_its_oxygens_on_Si": 0.67, "share_of_its_oxygens_on_Hf": 0.33}}, "Si_O_Si_bridges": 43, "oxygens_on_one_Si": 10, "O_O_bonds": 0}, "structure_from_the_learned_potentials": {"cell_angstrom": [10.5, 10.5, 28.0], "elements": "O O O O O O Si O Si Si Si O O O O O Si Si Si O O O O O O Si Si Si O O O Si O O O O Si O O O O Si O O O O Si Si O O Si Si O O Si O O O O O Si Si Si Si O O O Si O O O Si O O Hf O O Hf Hf Hf O O O Hf O O O O Hf O O O Hf O O Hf O O O O Hf O Hf O O Hf O O O O O O Hf Hf Hf O Hf Hf O O O Hf Hf O Hf O O O Hf O Hf O O O O O O O O Hf Hf O O Hf Sr O O Ge O Sr O O O Ge", "tags": "0100011001001011101011011001110111101000011011110111000011000001101010102222111211211221221221212221112212222111221111111222111212112121212222111111111111", "positions_angstrom": [[2.609, 7.785, 8.315], [6.873, 4.629, 11.984], [5.663, 5.964, 8.532], [4.306, 8.141, 6.366], [8.296, 1.01, 6.203], [6.37, 6.416, 13.853], [9.083, 2.357, 11.079], [8.242, 5.737, 7.526], [5.286, 4.387, 8.465], [10.257, 4.725, 14.099], [10.488, 8.053, 6.48], [6.395, 3.799, 7.456], [4.905, 9.163, 13.217], [2.153, 3.563, 5.746], [5.348, 3.783, 9.945], [1.217, 9.778, 9.532], [2.148, 4.598, 11.987], [8.825, 5.439, 6.04], [1.285, 8.211, 9.143], [3.838, 4.085, 7.803], [5.218, 0.109, 10.732], [2.745, 6.13, 12.138], [0.274, 1.742, 6.036], [7.55, 2.5, 10.512], [6.432, 7.961, 11.466], [6.728, 1.001, 6.533], [0.624, 3.317, 6.28], [4.263, 9.939, 11.902], [7.922, 7.018, 9.69], [9.812, 0.894, 10.683], [6.477, 1.127, 8.161], [5.996, 10.489, 9.298], [0.664, 4.638, 12.683], [7.369, 9.689, 9.685], [5.441, 2.439, 12.151], [6.797, 8.0, 7.55], [0.876, 3.4, 9.418], [1.538, 8.068, 5.962], [9.853, 0.628, 8.231], [2.889, 5.972, 6.291], [6.051, 10.086, 6.109], [2.24, 7.69, 11.897], [1.397, 1.866, 9.466], [4.785, 4.361, 5.386], [9.903, 8.652, 15.324], [1.83, 4.344, 10.362], [4.098, 2.178, 13.022], [0.354, 0.62, 9.469], [9.567, 6.902, 5.742], [9.911, 3.509, 10.182], [7.736, 8.404, 10.608], [7.146, 4.963, 13.6], [9.976, 4.324, 5.711], [4.895, 9.647, 8.431], [7.15, 6.618, 8.344], [6.222, 2.207, 5.549], [1.585, 8.384, 13.211], [1.193, 7.436, 10.593], [7.487, 4.775, 5.277], [0.604, 3.731, 7.835], [3.409, 4.463, 6.269], [5.507, 8.925, 7.112], [6.265, 3.812, 5.835], [6.314, 3.333, 11.169], [3.309, 8.756, 11.276], [0.049, 7.833, 8.132], [9.145, 2.345, 12.628], [2.859, 7.511, 6.731], [8.782, 5.236, 13.517], [9.984, 9.557, 6.131], [9.076, 8.468, 11.432], [9.77, 0.587, 6.624], [8.873, 3.635, 20.709], [1.88, 8.886, 20.716], [7.123, 10.3, 21.194], [3.623, 1.24, 22.723], [0.356, 5.988, 14.872], [1.263, 9.09, 15.12], [1.831, 8.782, 18.468], [5.375, 2.387, 22.297], [1.849, 5.039, 17.064], [6.753, 3.782, 14.593], [3.629, 8.932, 22.674], [8.004, 9.571, 15.789], [5.018, 4.914, 16.955], [1.876, 6.164, 20.906], [7.126, 6.491, 22.718], [2.992, 7.293, 18.921], [7.125, 5.05, 21.193], [1.876, 3.637, 20.712], [9.234, 0.062, 17.101], [5.378, 3.633, 20.71], [3.624, 10.299, 21.197], [7.028, 4.826, 19.108], [8.875, 8.884, 20.712], [5.455, 3.758, 18.406], [0.126, 6.491, 22.72], [5.374, 0.913, 20.908], [7.125, 1.242, 22.719], [10.24, 2.75, 17.667], [0.228, 6.244, 16.843], [10.257, 3.382, 14.939], [8.874, 2.388, 22.294], [3.626, 3.682, 22.668], [1.953, 7.642, 16.485], [1.877, 7.636, 22.298], [1.876, 0.914, 20.908], [0.124, 1.242, 22.721], [3.627, 6.489, 22.719], [0.054, 4.932, 19.072], [7.166, 2.894, 17.378], [3.556, 4.6, 19.008], [0.125, 10.301, 21.197], [3.626, 5.05, 21.192], [9.054, 9.25, 18.642], [10.494, 7.793, 18.185], [9.934, 1.699, 15.95], [1.641, 3.733, 18.592], [4.741, 1.955, 17.318], [4.577, 2.021, 14.542], [2.391, 10.114, 16.739], [5.376, 7.636, 22.294], [1.875, 2.387, 22.296], [0.124, 8.932, 22.672], [5.752, 9.237, 18.008], [4.894, 7.762, 17.089], [8.091, 1.16, 15.115], [8.875, 0.911, 20.906], [3.597, 6.28, 17.365], [5.374, 8.885, 20.709], [6.289, 2.088, 15.686], [0.596, 0.499, 14.841], [5.376, 6.162, 20.904], [8.983, 5.352, 16.964], [7.123, 8.933, 22.669], [7.222, 10.1, 19.144], [7.125, 3.684, 22.67], [7.64, 8.372, 17.339], [0.122, 3.684, 22.667], [0.125, 5.052, 21.194], [8.876, 7.636, 22.297], [8.876, 6.163, 20.906], [2.185, 1.92, 18.205], [8.751, 4.024, 18.338], [9.492, 10.396, 12.927], [0.32, 10.113, 19.148], [7.528, 9.032, 13.904], [6.293, 8.054, 13.205], [3.844, 10.137, 18.812], [9.59, 6.008, 11.219], [3.463, 0.741, 12.494], [3.064, 3.43, 12.637], [6.149, 10.403, 16.413], [3.358, 0.869, 17.58]]}, "structure_after_r2SCAN": {"cell_angstrom": [10.5, 10.5, 28.0], "elements": "O O O O O O Si O Si Si Si O O O O O Si Si Si O O O O O O Si Si Si O O O Si O O O O Si O O O O Si O O O O Si Si O O Si Si O O Si O O O O O Si Si Si Si O O O Si O O O Si O O Hf O O Hf Hf Hf O O O Hf O O O O Hf O O O Hf O O Hf O O O O Hf O Hf O O Hf O O O O O O Hf Hf Hf O Hf Hf O O O Hf Hf O Hf O O O Hf O Hf O O O O O O O O Hf Hf O O Hf Sr O O Ge O Sr O O O Ge", "tags": "0100011001001011101011011001110111101000011011110111000011000001101010102222111211211221221221212221112212222111221111111222111212112121212222111111111111", "positions_angstrom": [[2.609, 7.785, 8.315], [6.948, 4.714, 11.901], [5.663, 5.964, 8.532], [4.306, 8.141, 6.366], [8.296, 1.01, 6.203], [6.355, 6.517, 13.763], [9.098, 2.4, 11.064], [8.242, 5.737, 7.526], [5.286, 4.387, 8.465], [10.295, 4.977, 14.061], [10.488, 8.053, 6.48], [6.395, 3.799, 7.456], [4.938, 9.292, 13.201], [2.153, 3.563, 5.746], [5.364, 3.784, 9.937], [1.246, 9.822, 9.468], [2.174, 4.72, 11.959], [8.825, 5.439, 6.04], [1.29, 8.244, 9.134], [3.838, 4.085, 7.803], [5.244, 0.197, 10.717], [2.794, 6.246, 12.107], [0.274, 1.742, 6.036], [7.567, 2.524, 10.497], [6.447, 8.07, 11.45], [6.728, 1.001, 6.533], [0.624, 3.317, 6.28], [4.28, 10.05, 11.894], [7.905, 7.042, 9.685], [9.836, 0.937, 10.673], [6.477, 1.127, 8.161], [5.994, 10.504, 9.292], [0.688, 4.796, 12.632], [7.376, 9.713, 9.633], [5.484, 2.525, 12.175], [6.797, 8.0, 7.55], [0.894, 3.439, 9.424], [1.538, 8.068, 5.962], [9.853, 0.628, 8.231], [2.889, 5.972, 6.291], [6.051, 10.086, 6.109], [2.271, 7.804, 11.888], [1.413, 1.903, 9.465], [4.785, 4.361, 5.386], [9.981, 8.871, 15.316], [1.839, 4.423, 10.331], [4.116, 2.299, 13.021], [0.369, 0.658, 9.461], [9.567, 6.902, 5.742], [9.926, 3.544, 10.163], [7.749, 8.452, 10.578], [7.185, 5.104, 13.52], [9.976, 4.324, 5.711], [4.895, 9.647, 8.431], [7.15, 6.618, 8.344], [6.222, 2.207, 5.549], [1.617, 8.55, 13.161], [1.212, 7.514, 10.594], [7.487, 4.775, 5.277], [0.604, 3.731, 7.835], [3.409, 4.463, 6.269], [5.507, 8.925, 7.112], [6.265, 3.812, 5.835], [6.354, 3.385, 11.164], [3.345, 8.86, 11.251], [0.049, 7.833, 8.132], [9.163, 2.414, 12.608], [2.859, 7.511, 6.731], [8.811, 5.435, 13.446], [9.984, 9.557, 6.131], [9.104, 8.533, 11.372], [9.77, 0.587, 6.624], [8.951, 4.058, 20.566], [1.958, 9.309, 20.572], [7.201, 10.723, 21.051], [3.701, 1.663, 22.58], [0.423, 6.252, 14.771], [1.332, 9.364, 15.054], [1.91, 9.146, 18.385], [5.453, 2.81, 22.154], [1.918, 5.408, 16.936], [6.783, 3.933, 14.502], [3.706, 9.354, 22.531], [7.992, 9.81, 15.762], [5.095, 5.281, 16.826], [1.954, 6.587, 20.763], [7.204, 6.914, 22.575], [3.165, 7.714, 18.818], [7.202, 5.472, 21.049], [1.953, 4.059, 20.568], [9.269, 0.33, 16.983], [5.456, 4.056, 20.567], [3.702, 10.722, 21.054], [7.108, 5.217, 18.957], [8.952, 9.307, 20.569], [5.54, 4.143, 18.284], [0.204, 6.913, 22.577], [5.451, 1.335, 20.765], [7.203, 1.664, 22.575], [10.262, 3.047, 17.579], [0.26, 6.596, 16.76], [10.264, 3.628, 14.87], [8.952, 2.81, 22.15], [3.704, 4.105, 22.525], [2.02, 7.98, 16.413], [1.955, 8.058, 22.155], [1.953, 1.337, 20.764], [0.202, 1.665, 22.578], [3.705, 6.912, 22.576], [0.125, 5.323, 18.895], [7.234, 3.209, 17.274], [3.627, 4.998, 18.871], [0.203, 10.724, 21.053], [3.703, 5.472, 21.049], [9.134, 9.575, 18.547], [10.587, 8.124, 18.136], [9.954, 1.951, 15.881], [1.721, 4.109, 18.454], [4.833, 2.301, 17.249], [4.559, 2.17, 14.546], [2.487, 10.437, 16.622], [5.454, 8.059, 22.151], [1.953, 2.81, 22.153], [0.202, 9.355, 22.528], [5.782, 9.514, 18.043], [4.988, 8.116, 16.941], [8.113, 1.358, 15.024], [8.953, 1.334, 20.763], [3.675, 6.649, 17.255], [5.451, 9.307, 20.566], [6.337, 2.286, 15.667], [0.61, 0.743, 14.769], [5.454, 6.584, 20.76], [9.046, 5.654, 16.798], [7.2, 9.356, 22.525], [7.302, 10.498, 19.008], [7.203, 4.107, 22.527], [7.687, 8.647, 17.33], [0.2, 4.106, 22.524], [0.203, 5.474, 21.05], [8.954, 8.059, 22.154], [8.954, 6.586, 20.763], [2.258, 2.32, 17.955], [8.819, 4.363, 18.219], [9.504, 10.47, 12.931], [0.394, 10.493, 18.999], [7.563, 9.129, 13.887], [6.313, 8.171, 13.191], [3.896, 10.534, 18.719], [9.608, 6.066, 11.159], [3.49, 0.861, 12.472], [3.092, 3.548, 12.592], [6.186, 10.676, 16.396], [3.438, 1.22, 17.432]]}, "run_times": ["melt and quench of 2 cells with the learned potential PET-MAD, 64 runs (154 atoms): 1,842 to 5,367 s each on 4 vCPUs (AMD EPYC, Intel Xeon).", "r²SCAN relaxation, 128 runs (154 atoms): 109 to 813 s each on 16 vCPUs (AMD EPYC, Intel Xeon).", "HSE06 single point, 4 runs (154 atoms): 447 to 645 s each on 16 vCPUs (AMD EPYC)."]}